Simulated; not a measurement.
{"material": "amorphous Be₀.₈La₀.₂O₀.₆₇N₀.₂₉ on 4H-SiC", "family": "amorphous insulators on GaN and silicon carbide", "design": {"channel": "4H-SiC", "host": "Be", "guest": "La", "share": 0.2, "nitrogen": 0.3}, "what": "one periodic stack of amorphous Be₀.₈La₀.₂O₀.₆₇N₀.₂₉ and 4H-SiC(0001), with two interfaces", "formula": "Be52La13C120H24N21O52Si120", "method": "Quenched from the melt with the learned potential PET-MAD, and partly relaxed in r²SCAN with the channel's inner planes held. The barriers use this stack's line-up, HSE06 edges for the channel, and dielectric-dependent PBE0 edges for the vibrating glass. The channel is two mirrored halves, whose backs are capped with hydrogen and face each other across a gap.", "check_against_measurements": {"summary": "Barriers for holes were compared with 18 photoemission values from three groups, mostly of simple oxides on GaN. A change of insulator within one group's values was 0.63 eV off, against 1.03 eV for predicting no change, but among the metal oxides alone it was hardly better than predicting no change. Barriers for electrons failed the same check (1.6 eV off, no better than no change), and oxynitrides, the interface's own dipole and the other properties are unchecked.", "properties": {"barrier for holes": {"bar": "missed, with an error in a change of 0.63 eV, where 0.5 was allowed and predicting no change gives 1.03", "least_change_taken_as_resolved": "0.65 eV"}}, "failed": {"barrier for electrons": "an error in a change of 1.63 eV, against a bar of 0.50 and 1.60 for predicting no change"}}, "known_limit": "Against 12 measured cases on GaN and SiC, ten of this method's conduction edges were within about 0.8 eV, as often high as low. MgO's was about 3 eV too low, and that of an oxide of Al and Ti 1.5 eV too high. So a change in the barrier for electrons between insulators was no better than predicting none.", "caveats": ["By our own rule, a cell is partly crystallised if its cations' strongest Bragg peak is over half a perfect crystal's. Glassy ones have 0.15 to 0.4 of it, and some lie between.", "The hybrid's gaps of these glasses can miss those of real films by about 2 eV either way. Silica's is 9.9 eV against a measured 8.9 (Afanas'ev and Stesmans, 2000), and MgO's barriers on GaN are 2.3 eV for holes and 0.1 for electrons, against a measured 1.2 and 2.8 (Supardan and colleagues, 2019)."], "quench_ps": 14.4, "partly_crystallised": false, "strongest_bragg_peak_of_the_cations": 0.196, "barriers_ev": {"electrons": 0.389, "holes": 1.621}, "r2scan_gap_at_one_k_point_ev": 2.985, "largest_force_left_ev_angstrom": 0.143, "structure_from_learned_potential": {"lattice_angstrom": [[9.228, 5.328, 0.0], [-9.228, 5.328, 0.0], [0.0, 0.0, 44.407]], "sites_fractional": [["Si", 0.0004, 0.5066, 0.6185], ["Si", 0.1657, 0.8353, 0.6153], ["Si", 0.0016, 0.0071, 0.6193], ["Si", 0.1663, 0.3442, 0.6158], ["Si", 0.3319, 0.6747, 0.6166], ["Si", 0.3372, 0.1733, 0.6166], ["Si", 0.4997, 0.502, 0.6155], ["Si", 0.6621, 0.8355, 0.6209], ["Si", 0.5026, 0.0039, 0.6167], ["Si", 0.6664, 0.338, 0.6169], ["Si", 0.8316, 0.6679, 0.6176], ["Si", 0.8374, 0.176, 0.6169], ["C", 0.1646, 0.6691, 0.6018], ["C", 0.3345, 0.0043, 0.6033], ["C", 0.1675, 0.1733, 0.6042], ["C", 0.3346, 0.5069, 0.6025], ["C", 0.5005, 0.8377, 0.6029], ["C", 0.5009, 0.3365, 0.6014], ["C", 0.6671, 0.6718, 0.604], ["C", 0.8327, 0.0033, 0.6052], ["C", 0.6681, 0.1711, 0.6029], ["C", 0.8336, 0.5037, 0.603], ["C", 0.9981, 0.8385, 0.6038], ["C", 0.0004, 0.3405, 0.6021], ["Si", 0.1659, 0.6664, 0.5601], ["Si", 0.3339, 0.0007, 0.5604], ["Si", 0.1664, 0.1676, 0.5609], ["Si", 0.3335, 0.5012, 0.5602], ["Si", 0.5005, 0.8341, 0.5607], ["Si", 0.5003, 0.3337, 0.5598], ["Si", 0.667, 0.668, 0.561], ["Si", 0.8328, 1.0, 0.5615], ["Si", 0.667, 0.1673, 0.5605], ["Si", 0.8335, 0.5006, 0.5606], ["Si", 0.999, 0.8341, 0.5608], ["Si", 0.9999, 0.3348, 0.5602], ["C", 0.1667, 0.5, 0.5464], ["C", 0.3333, 0.8333, 0.5464], ["C", 0.1667, 1.0, 0.5464], ["C", 0.3333, 0.3333, 0.5464], ["C", 0.5, 0.6667, 0.5464], ["C", 0.5, 0.1667, 0.5464], ["C", 0.6667, 0.5, 0.5464], ["C", 0.8333, 0.8333, 0.5464], ["C", 0.6667, 1.0, 0.5464], ["C", 0.8333, 0.3333, 0.5464], ["C", 0.0, 0.6667, 0.5464], ["C", 0.0, 0.1667, 0.5464], ["Si", 0.1667, 0.5, 0.5037], ["Si", 0.3333, 0.8333, 0.5037], ["Si", 0.1667, 1.0, 0.5037], ["Si", 0.3333, 0.3333, 0.5037], ["Si", 0.5, 0.6667, 0.5037], ["Si", 0.5, 0.1667, 0.5037], ["Si", 0.6667, 0.5, 0.5037], ["Si", 0.8333, 0.8333, 0.5037], ["Si", 0.6667, 1.0, 0.5037], ["Si", 0.8333, 0.3333, 0.5037], ["Si", 0.0, 0.6667, 0.5037], ["Si", 0.0, 0.1667, 0.5037], ["C", 0.1667, 0.6667, 0.4895], ["C", 0.3333, 0.0, 0.4895], ["C", 0.1667, 0.1667, 0.4895], ["C", 0.3333, 0.5, 0.4895], ["C", 0.5, 0.8333, 0.4895], ["C", 0.5, 0.3333, 0.4895], ["C", 0.6667, 0.6667, 0.4895], ["C", 0.8333, 0.0, 0.4895], ["C", 0.6667, 0.1667, 0.4895], ["C", 0.8333, 0.5, 0.4895], ["C", 0.0, 0.8333, 0.4895], ["C", 0.0, 0.3333, 0.4895], ["Si", 0.1667, 0.6667, 0.447], ["Si", 0.3333, 0.0, 0.447], ["Si", 0.1667, 0.1667, 0.447], ["Si", 0.3333, 0.5, 0.447], ["Si", 0.5, 0.8333, 0.447], ["Si", 0.5, 0.3333, 0.447], ["Si", 0.6667, 0.6667, 0.447], ["Si", 0.8333, 0.0, 0.447], ["Si", 0.6667, 0.1667, 0.447], ["Si", 0.8333, 0.5, 0.447], ["Si", 0.0, 0.8333, 0.447], ["Si", 0.0, 0.3333, 0.447], ["C", 1.0, 0.5, 0.433], ["C", 0.1667, 0.8333, 0.433], ["C", 0.0, 0.0, 0.433], ["C", 0.1667, 0.3333, 0.433], ["C", 0.3333, 0.6667, 0.433], ["C", 0.3333, 0.1667, 0.433], ["C", 0.5, 0.5, 0.433], ["C", 0.6667, 0.8333, 0.433], ["C", 0.5, 1.0, 0.433], ["C", 0.6667, 0.3333, 0.433], ["C", 0.8333, 0.6667, 0.433], ["C", 0.8333, 0.1667, 0.433], ["Si", 1.0, 0.5, 0.3903], ["Si", 0.1667, 0.8333, 0.3903], ["Si", 0.0, 0.0, 0.3903], ["Si", 0.1667, 0.3333, 0.3903], ["Si", 0.3333, 0.6667, 0.3903], ["Si", 0.3333, 0.1667, 0.3903], ["Si", 0.5, 0.5, 0.3903], ["Si", 0.6667, 0.8333, 0.3903], ["Si", 0.5, 1.0, 0.3903], ["Si", 0.6667, 0.3333, 0.3903], ["Si", 0.8333, 0.6667, 0.3903], ["Si", 0.8333, 0.1667, 0.3903], ["C", 0.1667, 0.6667, 0.3761], ["C", 0.3333, 0.0, 0.3761], ["C", 0.1667, 0.1667, 0.3761], ["C", 0.3333, 0.5, 0.3761], ["C", 0.5, 0.8333, 0.3761], ["C", 0.5, 0.3333, 0.3761], ["C", 0.6667, 0.6667, 0.3761], ["C", 0.8333, 0.0, 0.3761], ["C", 0.6667, 0.1667, 0.3761], ["C", 0.8333, 0.5, 0.3761], ["C", 0.0, 0.8333, 0.3761], ["C", 0.0, 0.3333, 0.3761], ["H", 0.1667, 0.6667, 0.352], ["H", 0.3333, 0.0, 0.352], ["H", 0.1667, 0.1667, 0.352], ["H", 0.3333, 0.5, 0.352], ["H", 0.5, 0.8333, 0.352], ["H", 0.5, 0.3333, 0.352], ["H", 0.6667, 0.6667, 0.352], ["H", 0.8333, 0.0, 0.352], ["H", 0.6667, 0.1667, 0.352], ["H", 0.8333, 0.5, 0.352], ["H", 0.0, 0.8333, 0.352], ["H", 0.0, 0.3333, 0.352], ["Si", 0.0021, 0.4997, 0.9989], ["Si", 0.1673, 0.8355, 0.0003], ["Si", 0.9989, 0.9987, 0.0029], ["Si", 0.1676, 0.3346, 0.0012], ["Si", 0.3315, 0.6665, 0.0006], ["Si", 0.3391, 0.1673, 0.9976], ["Si", 0.5012, 0.5014, 0.9998], ["Si", 0.6697, 0.8377, 0.0025], ["Si", 0.4986, 0.997, 0.0003], ["Si", 0.6707, 0.3407, 0.9992], ["Si", 0.839, 0.6722, 0.9983], ["Si", 0.8383, 0.1666, 0.9989], ["C", 0.1666, 0.6676, 0.0143], ["C", 0.3357, 0.002, 0.0144], ["C", 0.1703, 0.1671, 0.0131], ["C", 0.335, 0.5017, 0.0148], ["C", 0.4998, 0.8327, 0.0147], ["C", 0.5011, 0.3347, 0.014], ["C", 0.6694, 0.668, 0.0133], ["C", 0.8348, 0.0023, 0.0161], ["C", 0.6682, 0.1681, 0.0119], ["C", 0.837, 0.5042, 0.0133], ["C", 0.0008, 0.8335, 0.0153], ["C", 0.0009, 0.3334, 0.0145], ["Si", 0.1664, 0.6666, 0.0565], ["Si", 0.3339, 0.0009, 0.0566], ["Si", 0.168, 0.1669, 0.0564], ["Si", 0.3336, 0.5004, 0.057], ["Si", 0.4995, 0.8332, 0.0571], ["Si", 0.4998, 0.3332, 0.0564], ["Si", 0.6674, 0.6664, 0.0564], ["Si", 0.8337, 0.0009, 0.0576], ["Si", 0.667, 0.1672, 0.0558], ["Si", 0.8341, 0.5011, 0.0561], ["Si", 0.9997, 0.8325, 0.0571], ["Si", 1.0, 0.3334, 0.0566], ["C", 0.1667, 0.5, 0.0708], ["C", 0.3333, 0.8333, 0.0708], ["C", 0.1667, 1.0, 0.0708], ["C", 0.3333, 0.3333, 0.0708], ["C", 0.5, 0.6667, 0.0708], ["C", 0.5, 0.1667, 0.0708], ["C", 0.6667, 0.5, 0.0708], ["C", 0.8333, 0.8333, 0.0708], ["C", 0.6667, 1.0, 0.0708], ["C", 0.8333, 0.3333, 0.0708], ["C", 0.0, 0.6667, 0.0708], ["C", 0.0, 0.1667, 0.0708], ["Si", 0.1667, 0.5, 0.1134], ["Si", 0.3333, 0.8333, 0.1134], ["Si", 0.1667, 1.0, 0.1134], ["Si", 0.3333, 0.3333, 0.1134], ["Si", 0.5, 0.6667, 0.1134], ["Si", 0.5, 0.1667, 0.1134], ["Si", 0.6667, 0.5, 0.1134], ["Si", 0.8333, 0.8333, 0.1134], ["Si", 0.6667, 1.0, 0.1134], ["Si", 0.8333, 0.3333, 0.1134], ["Si", 0.0, 0.6667, 0.1134], ["Si", 0.0, 0.1667, 0.1134], ["C", 0.1667, 0.6667, 0.1276], ["C", 0.3333, 0.0, 0.1276], ["C", 0.1667, 0.1667, 0.1276], ["C", 0.3333, 0.5, 0.1276], ["C", 0.5, 0.8333, 0.1276], ["C", 0.5, 0.3333, 0.1276], ["C", 0.6667, 0.6667, 0.1276], ["C", 0.8333, 0.0, 0.1276], ["C", 0.6667, 0.1667, 0.1276], ["C", 0.8333, 0.5, 0.1276], ["C", 0.0, 0.8333, 0.1276], ["C", 0.0, 0.3333, 0.1276], ["Si", 0.1667, 0.6667, 0.1701], ["Si", 0.3333, 0.0, 0.1701], ["Si", 0.1667, 0.1667, 0.1701], ["Si", 0.3333, 0.5, 0.1701], ["Si", 0.5, 0.8333, 0.1701], ["Si", 0.5, 0.3333, 0.1701], ["Si", 0.6667, 0.6667, 0.1701], ["Si", 0.8333, 0.0, 0.1701], ["Si", 0.6667, 0.1667, 0.1701], ["Si", 0.8333, 0.5, 0.1701], ["Si", 0.0, 0.8333, 0.1701], ["Si", 0.0, 0.3333, 0.1701], ["C", 1.0, 0.5, 0.1842], ["C", 0.1667, 0.8333, 0.1842], ["C", 0.0, 0.0, 0.1842], ["C", 0.1667, 0.3333, 0.1842], ["C", 0.3333, 0.6667, 0.1842], ["C", 0.3333, 0.1667, 0.1842], ["C", 0.5, 0.5, 0.1842], ["C", 0.6667, 0.8333, 0.1842], ["C", 0.5, 1.0, 0.1842], ["C", 0.6667, 0.3333, 0.1842], ["C", 0.8333, 0.6667, 0.1842], ["C", 0.8333, 0.1667, 0.1842], ["Si", 1.0, 0.5, 0.2268], ["Si", 0.1667, 0.8333, 0.2268], ["Si", 0.0, 0.0, 0.2268], ["Si", 0.1667, 0.3333, 0.2268], ["Si", 0.3333, 0.6667, 0.2268], ["Si", 0.3333, 0.1667, 0.2268], ["Si", 0.5, 0.5, 0.2268], ["Si", 0.6667, 0.8333, 0.2268], ["Si", 0.5, 1.0, 0.2268], ["Si", 0.6667, 0.3333, 0.2268], ["Si", 0.8333, 0.6667, 0.2268], ["Si", 0.8333, 0.1667, 0.2268], ["C", 0.1667, 0.6667, 0.241], ["C", 0.3333, 0.0, 0.241], ["C", 0.1667, 0.1667, 0.241], ["C", 0.3333, 0.5, 0.241], ["C", 0.5, 0.8333, 0.241], ["C", 0.5, 0.3333, 0.241], ["C", 0.6667, 0.6667, 0.241], ["C", 0.8333, 0.0, 0.241], ["C", 0.6667, 0.1667, 0.241], ["C", 0.8333, 0.5, 0.241], ["C", 0.0, 0.8333, 0.241], ["C", 0.0, 0.3333, 0.241], ["H", 0.1667, 0.6667, 0.2651], ["H", 0.3333, 0.0, 0.2651], ["H", 0.1667, 0.1667, 0.2651], ["H", 0.3333, 0.5, 0.2651], ["H", 0.5, 0.8333, 0.2651], ["H", 0.5, 0.3333, 0.2651], ["H", 0.6667, 0.6667, 0.2651], ["H", 0.8333, 0.0, 0.2651], ["H", 0.6667, 0.1667, 0.2651], ["H", 0.8333, 0.5, 0.2651], ["H", 0.0, 0.8333, 0.2651], ["H", 0.0, 0.3333, 0.2651], ["O", 0.6628, 0.3651, 0.9628], ["Be", 0.596, 0.1673, 0.6677], ["O", 0.1909, 0.3468, 0.8877], ["Be", 0.1718, 0.6873, 0.6666], ["O", 0.1977, 0.7638, 0.7025], ["Be", 0.4912, 0.6952, 0.7807], ["O", 0.9895, 0.2951, 0.7044], ["Be", 0.1828, 0.2196, 0.8222], ["O", 0.5366, 0.2218, 0.8463], ["La", 0.6757, 0.0893, 0.9131], ["O", 0.4798, 0.9737, 0.8539], ["Be", 0.8775, 0.4333, 0.7795], ["Be", 0.0147, 0.8612, 0.9506], ["N", 0.9442, 0.3362, 0.7677], ["Be", 0.3541, 0.8852, 0.7121], ["Be", 0.1595, 0.6153, 0.947], ["Be", 0.6857, 0.6169, 0.8678], ["O", 0.1451, 0.6794, 0.9157], ["N", 0.1682, 0.8554, 0.9627], ["Be", 0.1615, 0.8323, 0.9261], ["O", 0.6376, 0.7084, 0.8489], ["N", 0.3646, 0.1715, 0.9581], ["Be", 0.2767, 0.5244, 0.6681], ["O", 0.0148, 0.0164, 0.6567], ["Be", 0.2935, 0.4998, 0.7312], ["Be", 0.1239, 0.1719, 0.7499], ["N", 0.6854, 0.086, 0.7512], ["Be", 0.7006, 0.2001, 0.7796], ["Be", 0.6211, 0.1134, 0.8405], ["O", 0.2316, 0.9718, 0.8583], ["O", 0.6583, 0.7564, 0.7907], ["O", 0.1396, 0.6173, 0.8416], ["Be", 0.3043, 0.4298, 0.8219], ["N", 0.657, 0.3365, 0.6557], ["N", 0.39, 0.0125, 0.7378], ["Be", 0.0089, 0.9952, 0.7875], ["N", 0.8544, 0.1588, 0.9606], ["O", 0.8569, 0.2025, 0.6536], ["La", 0.9993, 0.3562, 0.8637], ["O", 0.1878, 0.3523, 0.9641], ["Be", 0.4351, 0.8152, 0.9466], ["O", 0.4091, 0.5791, 0.8078], ["Be", 0.2171, 0.0024, 0.894], ["O", 0.61, 0.4915, 0.8119], ["O", 0.4771, 0.8412, 0.7069], ["O", 0.9595, 0.9469, 0.8622], ["La", 0.7691, 0.037, 0.6943], ["Be", 0.5864, 0.9748, 0.7778], ["Be", 0.7595, 0.7313, 0.7696], ["Be", 0.0234, 0.3825, 0.7337], ["La", 0.2292, 0.2415, 0.6909], ["La", 0.6017, 0.6277, 0.6955], ["Be", 0.3999, 0.0624, 0.8512], ["O", 0.6822, 0.8614, 0.9658], ["Be", 0.8341, 0.9934, 0.9518], ["O", 0.585, 0.4531, 0.8713], ["Be", 0.5023, 0.3429, 0.6652], ["O", 0.1606, 0.8215, 0.6518], ["Be", 0.3436, 0.8934, 0.7655], ["O", 0.5767, 0.2469, 0.9079], ["O", 0.886, 0.4997, 0.8644], ["Be", 0.4116, 0.1636, 0.9183], ["O", 0.983, 0.653, 0.7414], ["O", 0.3048, 0.1855, 0.8959], ["La", 0.3171, 0.7701, 0.8768], ["O", 0.8325, 0.9603, 0.9159], ["Be", 0.2279, 0.9801, 0.7462], ["La", 0.8637, 0.5283, 0.9184], ["O", 0.6317, 0.1846, 0.7013], ["O", 0.3285, 0.4977, 0.6975], ["N", 0.328, 0.6542, 0.9609], ["Be", 0.6467, 0.3446, 0.698], ["O", 0.1614, 0.3694, 0.6531], ["N", 0.9276, 0.581, 0.8007], ["O", 0.4922, 0.4803, 0.6521], ["Be", 0.7458, 0.4898, 0.8013], ["O", 0.7042, 0.3496, 0.7798], ["Be", 0.9482, 0.9498, 0.7428], ["O", 0.357, 0.1919, 0.6535], ["Be", 0.5785, 0.3095, 0.8773], ["O", 0.7922, 0.6979, 0.894], ["Be", 0.0095, 0.735, 0.7745], ["O", 0.8295, 0.8689, 0.7183], ["Be", 0.9874, 0.3501, 0.6701], ["Be", 0.8246, 0.5714, 0.7325], ["Be", 0.3328, 0.9967, 0.9526], ["Be", 0.8557, 0.1604, 0.758], ["La", 0.1116, 0.168, 0.9262], ["Be", 0.5113, 0.3712, 0.8381], ["Be", 0.4804, 0.8173, 0.6691], ["La", 0.4862, 0.3708, 0.7562], ["La", 0.627, 0.6988, 0.9271], ["Be", 0.5063, 0.3428, 0.9569], ["N", 0.0048, 0.4894, 0.9607], ["N", 0.3231, 0.6823, 0.6553], ["La", 0.7788, 0.946, 0.8345], ["O", 0.8289, 0.6513, 0.655], ["N", 0.498, 0.3561, 0.7051], ["N", 0.9998, 0.5117, 0.6582], ["N", 0.064, 0.9055, 0.9141], ["Be", 0.5638, 0.0964, 0.7304], ["O", 0.7624, 0.133, 0.8597], ["O", 0.7931, 0.4958, 0.7026], ["Be", 0.9333, 0.3244, 0.9468], ["O", 0.1842, 0.848, 0.7728], ["Be", 0.3337, 0.4979, 0.9589], ["O", 0.9278, 0.8373, 0.7743], ["O", 0.4721, 0.9677, 0.9627], ["O", 0.3361, 0.9785, 0.9146], ["La", 0.0123, 0.8395, 0.6884], ["Be", 0.0289, 0.2681, 0.7865], ["Be", 0.2952, 0.3007, 0.8733], ["N", 0.6398, 0.8293, 0.6594], ["N", 0.1278, 0.3371, 0.8149], ["Be", 0.0988, 0.9798, 0.8455], ["La", 0.185, 0.5883, 0.7926], ["O", 0.5167, 0.0097, 0.6543], ["O", 0.1027, 0.0532, 0.8149], ["O", 0.2416, 0.3325, 0.7456], ["O", 0.4537, 0.6196, 0.7458], ["N", 0.968, 0.1031, 0.769], ["O", 0.9793, 0.984, 0.9657], ["O", 0.6478, 0.0841, 0.806], ["O", 0.711, 0.5946, 0.7496], ["O", 0.8564, 0.6994, 0.9609], ["Be", 0.8348, 0.5004, 0.6675], ["Be", 0.9179, 0.8721, 0.8952], ["Be", 0.9747, 0.5845, 0.837], ["Be", 0.113, 0.6491, 0.7264], ["N", 0.1246, 0.0369, 0.7323], ["Be", 0.5808, 0.6269, 0.8174], ["O", 0.1625, 0.5413, 0.7363], ["O", 0.4982, 0.8228, 0.9148], ["N", 0.4842, 0.4883, 0.9604], ["Be", 0.4599, 0.7687, 0.7387], ["N", 0.4383, 0.8181, 0.773], ["N", 0.3388, 0.3155, 0.8376], ["O", 0.8991, 0.3197, 0.9126]]}, "structure_after_r2scan": {"lattice_angstrom": [[9.228, 5.328, 0.0], [-9.228, 5.328, 0.0], [0.0, 0.0, 44.407]], "sites_fractional": [["Si", 0.9992, 0.5018, 0.6184], ["Si", 0.1655, 0.8316, 0.6154], ["Si", 0.0002, 0.0025, 0.6193], ["Si", 0.1645, 0.3385, 0.6154], ["Si", 0.3308, 0.6695, 0.6163], ["Si", 0.3355, 0.1688, 0.6161], ["Si", 0.4985, 0.497, 0.6154], ["Si", 0.6605, 0.83, 0.6205], ["Si", 0.5013, 0.9997, 0.6165], ["Si", 0.6645, 0.333, 0.6166], ["Si", 0.8299, 0.6634, 0.6173], ["Si", 0.8353, 0.1711, 0.6164], ["C", 0.1638, 0.6655, 0.6018], ["C", 0.3333, 0.0005, 0.6032], ["C", 0.166, 0.1687, 0.6041], ["C", 0.3335, 0.5022, 0.6025], ["C", 0.4995, 0.8337, 0.6028], ["C", 0.4996, 0.3326, 0.6012], ["C", 0.6656, 0.6671, 0.6038], ["C", 0.8315, 0.9992, 0.6052], ["C", 0.6668, 0.1672, 0.6026], ["C", 0.8324, 0.4996, 0.603], ["C", 0.9976, 0.8345, 0.604], ["C", 0.9991, 0.3361, 0.602], ["Si", 0.1657, 0.6658, 0.5601], ["Si", 0.3337, 0.0001, 0.5604], ["Si", 0.1662, 0.1668, 0.5608], ["Si", 0.3334, 0.5006, 0.5601], ["Si", 0.5002, 0.8334, 0.5606], ["Si", 0.5002, 0.3332, 0.5597], ["Si", 0.6667, 0.6672, 0.5609], ["Si", 0.8326, 0.9992, 0.5615], ["Si", 0.6667, 0.1667, 0.5603], ["Si", 0.8334, 0.4998, 0.5605], ["Si", 0.9989, 0.8334, 0.5609], ["Si", 0.9997, 0.3343, 0.5601], ["C", 0.1667, 0.5, 0.5464], ["C", 0.3333, 0.8333, 0.5464], ["C", 0.1667, 1.0, 0.5464], ["C", 0.3333, 0.3333, 0.5464], ["C", 0.5, 0.6667, 0.5464], ["C", 0.5, 0.1667, 0.5464], ["C", 0.6667, 0.5, 0.5464], ["C", 0.8333, 0.8333, 0.5464], ["C", 0.6667, 1.0, 0.5464], ["C", 0.8333, 0.3333, 0.5464], ["C", 0.0, 0.6667, 0.5464], ["C", 0.0, 0.1667, 0.5464], ["Si", 0.1667, 0.5, 0.5037], ["Si", 0.3333, 0.8333, 0.5037], ["Si", 0.1667, 1.0, 0.5037], ["Si", 0.3333, 0.3333, 0.5037], ["Si", 0.5, 0.6667, 0.5037], ["Si", 0.5, 0.1667, 0.5037], ["Si", 0.6667, 0.5, 0.5037], ["Si", 0.8333, 0.8333, 0.5037], ["Si", 0.6667, 1.0, 0.5037], ["Si", 0.8333, 0.3333, 0.5037], ["Si", 0.0, 0.6667, 0.5037], ["Si", 0.0, 0.1667, 0.5037], ["C", 0.1667, 0.6667, 0.4895], ["C", 0.3333, 0.0, 0.4895], ["C", 0.1667, 0.1667, 0.4895], ["C", 0.3333, 0.5, 0.4895], ["C", 0.5, 0.8333, 0.4895], ["C", 0.5, 0.3333, 0.4895], ["C", 0.6667, 0.6667, 0.4895], ["C", 0.8333, 0.0, 0.4895], ["C", 0.6667, 0.1667, 0.4895], ["C", 0.8333, 0.5, 0.4895], ["C", 0.0, 0.8333, 0.4895], ["C", 0.0, 0.3333, 0.4895], ["Si", 0.1667, 0.6667, 0.447], ["Si", 0.3333, 0.0, 0.447], ["Si", 0.1667, 0.1667, 0.447], ["Si", 0.3333, 0.5, 0.447], ["Si", 0.5, 0.8333, 0.447], ["Si", 0.5, 0.3333, 0.447], ["Si", 0.6667, 0.6667, 0.447], ["Si", 0.8333, 0.0, 0.447], ["Si", 0.6667, 0.1667, 0.447], ["Si", 0.8333, 0.5, 0.447], ["Si", 0.0, 0.8333, 0.447], ["Si", 0.0, 0.3333, 0.447], ["C", 1.0, 0.5, 0.433], ["C", 0.1667, 0.8333, 0.433], ["C", 0.0, 0.0, 0.433], ["C", 0.1667, 0.3333, 0.433], ["C", 0.3333, 0.6667, 0.433], ["C", 0.3333, 0.1667, 0.433], ["C", 0.5, 0.5, 0.433], ["C", 0.6667, 0.8333, 0.433], ["C", 0.5, 1.0, 0.433], ["C", 0.6667, 0.3333, 0.433], ["C", 0.8333, 0.6667, 0.433], ["C", 0.8333, 0.1667, 0.433], ["Si", 1.0, 0.5, 0.3903], ["Si", 0.1667, 0.8333, 0.3903], ["Si", 0.0, 0.0, 0.3903], ["Si", 0.1667, 0.3333, 0.3903], ["Si", 0.3333, 0.6667, 0.3903], ["Si", 0.3333, 0.1667, 0.3903], ["Si", 0.5, 0.5, 0.3903], ["Si", 0.6667, 0.8333, 0.3903], ["Si", 0.5, 1.0, 0.3903], ["Si", 0.6667, 0.3333, 0.3903], ["Si", 0.8333, 0.6667, 0.3903], ["Si", 0.8333, 0.1667, 0.3903], ["C", 0.1667, 0.6667, 0.3761], ["C", 0.3333, 0.0, 0.3761], ["C", 0.1667, 0.1667, 0.3761], ["C", 0.3333, 0.5, 0.3761], ["C", 0.5, 0.8333, 0.3761], ["C", 0.5, 0.3333, 0.3761], ["C", 0.6667, 0.6667, 0.3761], ["C", 0.8333, 0.0, 0.3761], ["C", 0.6667, 0.1667, 0.3761], ["C", 0.8333, 0.5, 0.3761], ["C", 0.0, 0.8333, 0.3761], ["C", 0.0, 0.3333, 0.3761], ["H", 0.1667, 0.6667, 0.352], ["H", 0.3333, 0.0, 0.352], ["H", 0.1667, 0.1667, 0.352], ["H", 0.3333, 0.5, 0.352], ["H", 0.5, 0.8333, 0.352], ["H", 0.5, 0.3333, 0.352], ["H", 0.6667, 0.6667, 0.352], ["H", 0.8333, 0.0, 0.352], ["H", 0.6667, 0.1667, 0.352], ["H", 0.8333, 0.5, 0.352], ["H", 0.0, 0.8333, 0.352], ["H", 0.0, 0.3333, 0.352], ["Si", 0.9997, 0.4956, 0.9991], ["Si", 0.1656, 0.8322, 0.0005], ["Si", 0.9975, 0.9954, 0.0029], ["Si", 0.1652, 0.3308, 0.0013], ["Si", 0.3298, 0.6636, 0.0006], ["Si", 0.3372, 0.1632, 0.9975], ["Si", 0.5001, 0.4979, 0.9998], ["Si", 0.6685, 0.8351, 0.0025], ["Si", 0.4978, 0.994, 0.0003], ["Si", 0.67, 0.3377, 0.9991], ["Si", 0.8375, 0.6689, 0.9986], ["Si", 0.8371, 0.163, 0.9989], ["C", 0.165, 0.6645, 0.0143], ["C", 0.3348, 0.9989, 0.0143], ["C", 0.1687, 0.1641, 0.013], ["C", 0.3334, 0.4984, 0.0147], ["C", 0.4989, 0.8301, 0.0147], ["C", 0.5003, 0.3314, 0.0139], ["C", 0.668, 0.6656, 0.0132], ["C", 0.8338, 0.9993, 0.0161], ["C", 0.6673, 0.1655, 0.0117], ["C", 0.8355, 0.5013, 0.0134], ["C", 0.9996, 0.8309, 0.0154], ["C", 0.9995, 0.3303, 0.0146], ["Si", 0.1661, 0.6661, 0.0566], ["Si", 0.3338, 0.0004, 0.0566], ["Si", 0.1677, 0.1663, 0.0564], ["Si", 0.3334, 0.4999, 0.0569], ["Si", 0.4992, 0.8327, 0.0571], ["Si", 0.4997, 0.3326, 0.0564], ["Si", 0.6672, 0.666, 0.0564], ["Si", 0.8335, 0.0004, 0.0576], ["Si", 0.6667, 0.1667, 0.0558], ["Si", 0.8339, 0.5007, 0.0562], ["Si", 0.9995, 0.8321, 0.0572], ["Si", 0.9997, 0.3327, 0.0567], ["C", 0.1667, 0.5, 0.0708], ["C", 0.3333, 0.8333, 0.0708], ["C", 0.1667, 1.0, 0.0708], ["C", 0.3333, 0.3333, 0.0708], ["C", 0.5, 0.6667, 0.0708], ["C", 0.5, 0.1667, 0.0708], ["C", 0.6667, 0.5, 0.0708], ["C", 0.8333, 0.8333, 0.0708], ["C", 0.6667, 1.0, 0.0708], ["C", 0.8333, 0.3333, 0.0708], ["C", 0.0, 0.6667, 0.0708], ["C", 0.0, 0.1667, 0.0708], ["Si", 0.1667, 0.5, 0.1134], ["Si", 0.3333, 0.8333, 0.1134], ["Si", 0.1667, 1.0, 0.1134], ["Si", 0.3333, 0.3333, 0.1134], ["Si", 0.5, 0.6667, 0.1134], ["Si", 0.5, 0.1667, 0.1134], ["Si", 0.6667, 0.5, 0.1134], ["Si", 0.8333, 0.8333, 0.1134], ["Si", 0.6667, 1.0, 0.1134], ["Si", 0.8333, 0.3333, 0.1134], ["Si", 0.0, 0.6667, 0.1134], ["Si", 0.0, 0.1667, 0.1134], ["C", 0.1667, 0.6667, 0.1276], ["C", 0.3333, 0.0, 0.1276], ["C", 0.1667, 0.1667, 0.1276], ["C", 0.3333, 0.5, 0.1276], ["C", 0.5, 0.8333, 0.1276], ["C", 0.5, 0.3333, 0.1276], ["C", 0.6667, 0.6667, 0.1276], ["C", 0.8333, 0.0, 0.1276], ["C", 0.6667, 0.1667, 0.1276], ["C", 0.8333, 0.5, 0.1276], ["C", 0.0, 0.8333, 0.1276], ["C", 0.0, 0.3333, 0.1276], ["Si", 0.1667, 0.6667, 0.1701], ["Si", 0.3333, 0.0, 0.1701], ["Si", 0.1667, 0.1667, 0.1701], ["Si", 0.3333, 0.5, 0.1701], ["Si", 0.5, 0.8333, 0.1701], ["Si", 0.5, 0.3333, 0.1701], ["Si", 0.6667, 0.6667, 0.1701], ["Si", 0.8333, 0.0, 0.1701], ["Si", 0.6667, 0.1667, 0.1701], ["Si", 0.8333, 0.5, 0.1701], ["Si", 0.0, 0.8333, 0.1701], ["Si", 0.0, 0.3333, 0.1701], ["C", 1.0, 0.5, 0.1842], ["C", 0.1667, 0.8333, 0.1842], ["C", 0.0, 0.0, 0.1842], ["C", 0.1667, 0.3333, 0.1842], ["C", 0.3333, 0.6667, 0.1842], ["C", 0.3333, 0.1667, 0.1842], ["C", 0.5, 0.5, 0.1842], ["C", 0.6667, 0.8333, 0.1842], ["C", 0.5, 1.0, 0.1842], ["C", 0.6667, 0.3333, 0.1842], ["C", 0.8333, 0.6667, 0.1842], ["C", 0.8333, 0.1667, 0.1842], ["Si", 1.0, 0.5, 0.2268], ["Si", 0.1667, 0.8333, 0.2268], ["Si", 0.0, 0.0, 0.2268], ["Si", 0.1667, 0.3333, 0.2268], ["Si", 0.3333, 0.6667, 0.2268], ["Si", 0.3333, 0.1667, 0.2268], ["Si", 0.5, 0.5, 0.2268], ["Si", 0.6667, 0.8333, 0.2268], ["Si", 0.5, 1.0, 0.2268], ["Si", 0.6667, 0.3333, 0.2268], ["Si", 0.8333, 0.6667, 0.2268], ["Si", 0.8333, 0.1667, 0.2268], ["C", 0.1667, 0.6667, 0.241], ["C", 0.3333, 0.0, 0.241], ["C", 0.1667, 0.1667, 0.241], ["C", 0.3333, 0.5, 0.241], ["C", 0.5, 0.8333, 0.241], ["C", 0.5, 0.3333, 0.241], ["C", 0.6667, 0.6667, 0.241], ["C", 0.8333, 0.0, 0.241], ["C", 0.6667, 0.1667, 0.241], ["C", 0.8333, 0.5, 0.241], ["C", 0.0, 0.8333, 0.241], ["C", 0.0, 0.3333, 0.241], ["H", 0.1667, 0.6667, 0.2651], ["H", 0.3333, 0.0, 0.2651], ["H", 0.1667, 0.1667, 0.2651], ["H", 0.3333, 0.5, 0.2651], ["H", 0.5, 0.8333, 0.2651], ["H", 0.5, 0.3333, 0.2651], ["H", 0.6667, 0.6667, 0.2651], ["H", 0.8333, 0.0, 0.2651], ["H", 0.6667, 0.1667, 0.2651], ["H", 0.8333, 0.5, 0.2651], ["H", 0.0, 0.8333, 0.2651], ["H", 0.0, 0.3333, 0.2651], ["O", 0.6616, 0.3608, 0.9626], ["Be", 0.6008, 0.1613, 0.6673], ["O", 0.1843, 0.3296, 0.8858], ["Be", 0.1705, 0.6775, 0.6662], ["O", 0.194, 0.7476, 0.7026], ["Be", 0.4891, 0.6769, 0.7801], ["O", 0.9886, 0.2803, 0.7038], ["Be", 0.1761, 0.1985, 0.8217], ["O", 0.5323, 0.2021, 0.846], ["La", 0.6765, 0.0808, 0.9152], ["O", 0.4652, 0.9492, 0.8494], ["Be", 0.875, 0.4183, 0.7784], ["Be", 0.0107, 0.8531, 0.9508], ["N", 0.9364, 0.3147, 0.7671], ["Be", 0.352, 0.8689, 0.7114], ["Be", 0.1568, 0.6093, 0.9476], ["Be", 0.6767, 0.5979, 0.8686], ["O", 0.1407, 0.6721, 0.9162], ["N", 0.1659, 0.8511, 0.9628], ["Be", 0.1594, 0.8258, 0.9265], ["O", 0.6261, 0.6843, 0.8488], ["N", 0.3635, 0.1654, 0.9579], ["Be", 0.2755, 0.5139, 0.6677], ["O", 0.0115, 0.0086, 0.657], ["Be", 0.2915, 0.4844, 0.7308], ["Be", 0.1224, 0.1541, 0.7493], ["N", 0.6836, 0.0655, 0.75], ["Be", 0.7091, 0.1865, 0.7781], ["Be", 0.613, 0.0926, 0.8394], ["O", 0.2254, 0.9569, 0.8585], ["O", 0.6546, 0.7361, 0.7907], ["O", 0.1349, 0.5986, 0.8414], ["Be", 0.2995, 0.4085, 0.8209], ["N", 0.6557, 0.3294, 0.6556], ["N", 0.3885, 0.9951, 0.7371], ["Be", 0.0039, 0.9756, 0.787], ["N", 0.855, 0.1534, 0.9605], ["O", 0.8516, 0.1961, 0.6533], ["La", 0.9887, 0.3357, 0.8629], ["O", 0.1844, 0.348, 0.9639], ["Be", 0.4325, 0.8097, 0.9465], ["O", 0.4045, 0.5574, 0.8068], ["Be", 0.2123, 0.9916, 0.8939], ["O", 0.6058, 0.471, 0.8117], ["O", 0.4754, 0.8254, 0.7065], ["O", 0.9512, 0.9273, 0.8617], ["La", 0.7678, 0.0244, 0.6931], ["Be", 0.5854, 0.959, 0.7773], ["Be", 0.7564, 0.7122, 0.7697], ["Be", 0.0202, 0.3649, 0.7335], ["La", 0.2253, 0.2305, 0.69], ["La", 0.6006, 0.6164, 0.6954], ["Be", 0.3915, 0.0437, 0.8495], ["O", 0.6803, 0.8586, 0.9656], ["Be", 0.8344, 0.9866, 0.952], ["O", 0.58, 0.4339, 0.8708], ["Be", 0.4997, 0.3331, 0.6648], ["O", 0.1629, 0.8155, 0.6519], ["Be", 0.3427, 0.8769, 0.7649], ["O", 0.5735, 0.2327, 0.9078], ["O", 0.8826, 0.4864, 0.8643], ["Be", 0.4084, 0.153, 0.918], ["O", 0.9781, 0.63, 0.7416], ["O", 0.3008, 0.1729, 0.8957], ["La", 0.3088, 0.7576, 0.8767], ["O", 0.8316, 0.9528, 0.916], ["Be", 0.2254, 0.9614, 0.7451], ["La", 0.8628, 0.52, 0.9185], ["O", 0.6332, 0.176, 0.7013], ["O", 0.326, 0.486, 0.6971], ["N", 0.3255, 0.6495, 0.9609], ["Be", 0.6447, 0.3342, 0.6974], ["O", 0.1579, 0.3609, 0.6528], ["N", 0.9242, 0.5628, 0.8005], ["O", 0.4907, 0.4721, 0.652], ["Be", 0.7419, 0.4693, 0.8012], ["O", 0.7027, 0.3316, 0.7789], ["Be", 0.9452, 0.9344, 0.7422], ["O", 0.3552, 0.1854, 0.653], ["Be", 0.578, 0.2928, 0.8767], ["O", 0.7837, 0.684, 0.8945], ["Be", 0.0066, 0.7168, 0.7741], ["O", 0.8264, 0.8542, 0.7176], ["Be", 0.9854, 0.3405, 0.6697], ["Be", 0.8207, 0.5556, 0.7323], ["Be", 0.3304, 0.9897, 0.9528], ["Be", 0.853, 0.1387, 0.7568], ["La", 0.1121, 0.1622, 0.9266], ["Be", 0.5061, 0.3519, 0.8378], ["Be", 0.4778, 0.8013, 0.6691], ["La", 0.482, 0.351, 0.7559], ["La", 0.623, 0.6905, 0.928], ["Be", 0.504, 0.3369, 0.9572], ["N", 0.0019, 0.4834, 0.9608], ["N", 0.3212, 0.6723, 0.6551], ["La", 0.7651, 0.9221, 0.8355], ["O", 0.8259, 0.644, 0.6548], ["N", 0.4942, 0.3422, 0.7049], ["N", 0.9985, 0.5046, 0.6583], ["N", 0.0596, 0.8952, 0.914], ["Be", 0.5631, 0.0814, 0.7297], ["O", 0.7482, 0.1106, 0.8605], ["O", 0.7885, 0.487, 0.7018], ["Be", 0.9371, 0.3192, 0.947], ["O", 0.1818, 0.8294, 0.7717], ["Be", 0.331, 0.4935, 0.9598], ["O", 0.9246, 0.8186, 0.7736], ["O", 0.4703, 0.9624, 0.9626], ["O", 0.3307, 0.9685, 0.9149], ["La", 0.0098, 0.8251, 0.6879], ["Be", 0.022, 0.2469, 0.7858], ["Be", 0.2891, 0.282, 0.8722], ["N", 0.637, 0.8186, 0.6591], ["N", 0.1229, 0.3178, 0.8139], ["Be", 0.0908, 0.9591, 0.8452], ["La", 0.1839, 0.5712, 0.7925], ["O", 0.5176, 0.0058, 0.654], ["O", 0.097, 0.0327, 0.8145], ["O", 0.2376, 0.3158, 0.7448], ["O", 0.4513, 0.6043, 0.7454], ["N", 0.9654, 0.0836, 0.7677], ["O", 0.9769, 0.9773, 0.9657], ["O", 0.6524, 0.0713, 0.8052], ["O", 0.7069, 0.5769, 0.7495], ["O", 0.8547, 0.6935, 0.961], ["Be", 0.8316, 0.4911, 0.6669], ["Be", 0.9124, 0.8606, 0.8955], ["Be", 0.9716, 0.5685, 0.8366], ["Be", 0.1097, 0.6312, 0.7263], ["N", 0.1228, 0.0196, 0.7313], ["Be", 0.575, 0.6045, 0.817], ["O", 0.1596, 0.5237, 0.7363], ["O", 0.4948, 0.8151, 0.9144], ["N", 0.4804, 0.4816, 0.9605], ["Be", 0.4594, 0.7546, 0.7385], ["N", 0.437, 0.8014, 0.7731], ["N", 0.3331, 0.2938, 0.8367], ["O", 0.9052, 0.3123, 0.9125]]}, "definitions": "The barrier for holes is the channel's valence edge less the insulator's, and that for electrons is the insulator's conduction edge less the channel's. By our own rule, the glass's valence edge passes over one filled level for every 20 anions, which in oxides usually puts it 0.2 to 0.7 eV under the highest, and with nitrogen can put it further. Its conduction edge passes over up to as many empty levels that are spread over fewer than ten atoms.", "run_times": ["r²SCAN and HSE06 on the channel's crystal (8 atoms): 8 s on 16 vCPUs (Intel Xeon).", "melt, quench and vibrations of the glass with PET-MAD, 6 runs (137 atoms): 2,754 to 4,425 s each on 4 vCPUs (AMD EPYC).", "r²SCAN relaxation of the glass in the DFT code, 6 runs (137 atoms): 261 to 776 s each on 16 vCPUs (Intel Xeon).", "levels of the glass in the DFT code, once with HSE06 and twice with dielectric-dependent PBE0, 6 runs (137 atoms): 295 to 473 s each on 16 vCPUs (Intel Xeon).", "melt and quench of the insulator on the channel with PET-MAD, 10 runs (306 atoms): 993 to 2,965 s each on 16 vCPUs (AMD EPYC, Intel Xeon).", "r²SCAN relaxation of the stack in the DFT code, 10 runs (402 atoms): 225 to 844 s each on 16 vCPUs (Intel Xeon)."]}